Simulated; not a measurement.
{"formula": "Ba5PdI4", "space_group": "C2/m", "property": "orbital make-up of the electronic states", "method": {"name": "r²SCAN+rVV10, with Löwdin's projections of the states", "program": "our DFT code", "known_error": "In our tests on 61 crystals, our DFT code and VASP agreed within 0.05 eV on a centre and 1 point on a share nine times in ten, but another choice of orbitals often changes a share by 10 to 60% of itself, and typically moves a centre by 0.1 eV, or by 0.3 for an early metal's d and 0.7 for a metal's p."}, "notes": ["Our DFT code projects the states on free atoms' orbitals, made orthogonal by Löwdin's method, and our own script averages over energy, so counts and shares are approximate.", "A shell's centre is the mean energy of the middle 80% of its filled states, over all its element's atoms, and its marks are the means around their 10% and 90% points. Its count includes its share of the bonds, so a formally empty shell has one too.", "Energies are from the Fermi level, and states are counted down to −12 eV, or −17 for Ba 5p and I 5p. A shell may have gaps between its marks, so its centre is a mean and needn't be a level. Weight in a distant band can pull a mark far out, and the centre too.", "Densities of states are of both spins, and are converged to about 5%, except beside narrow peaks and in dips. Those at the Fermi level are averaged over about 0.1 eV, so beside a steep edge they take in its tail.", "The rest of the states lies in shells that aren't named, such as most elements' outer s, or in no orbital, as between the atoms. Most metals' empty p shells aren't projected on, so their neighbours' counts and shares take in part of that weight.", "The empty d shell of Ba is projected on for the shares, and not for the counts.", "The d shell of Ba is wide enough to take in part of the neighbours' states, so its weight at the Fermi level can be too high.", "These states are calculated without spin–orbit coupling, which would split Ba 5p and I 5p.", "The remaining notes are on the crystal's structure and ground state.", "Without a U, r²SCAN+rVV10 can turn an insulating oxide or halide with moments into a metal.", "r²SCAN+rVV10 can give a metal moments that are too large, or that the real one lacks, and can choose the wrong order."], "caution": "The crystal's structure or ground state is in some doubt; see the notes after the results.", "structure": {"cell": {"a": 15.166, "b": 6.905, "c": 10.826, "beta": 132.69}, "sites": [["Ba", "2a", 0, 0, 0], ["Ba", "4i", 0.2268, 0, 0.8376], ["Ba", "4i", 0.4129, 0, 0.6551], ["Pd", "2b", 0, 0.5, 0], ["I", "4i", 0.0975, 0, 0.413], ["I", "4i", 0.3143, 0, 0.2453]], "relaxed_in": "r²SCAN+rVV10", "starting_structure": "a calculated one from the Alexandria database"}, "values": {"filled_shells": {"Ba 5p": {"electrons_per_atom": 6.0, "centre_eV": -14.91, "lower_mark_eV": -15.4, "upper_mark_eV": -14.5}, "Pd 4d": {"electrons_per_atom": 9.7, "centre_eV": -2.91, "lower_mark_eV": -3.1, "upper_mark_eV": -2.7}, "I 5p": {"electrons_per_atom": 5.7, "centre_eV": -5.42, "lower_mark_eV": -6.0, "upper_mark_eV": -5.0}}, "states_at_the_fermi_level_per_eV_per_atom": 0.37, "mean_states_per_eV_per_atom_in_ranges_from_the_fermi_level": {"−1.5 to 0 eV": 0.28, "−0.3 to 0 eV": 0.47, "0 to 0.3 eV": 0.64, "0 to 1.5 eV": 0.82}, "shares_at_the_fermi_level_percent": {"Ba 5d": 78, "I 5p": 3, "Pd 4d": 2, "the rest": 16}, "states_at_the_fermi_level_per_eV_per_atom_of_its_element": {"Ba 5d": 0.58, "Pd 4d": 0.082, "I 5p": 0.028}}, "ground_state": {"method": "r²SCAN+rVV10", "program": "our DFT code", "energy_above_hull_meV_per_atom": 8, "magnetic_order": "antiferromagnetic"}, "notes_on_the_results": {"notes": ["Within 1.5 eV of the Fermi level the density of states, per eV and atom and averaged over about 0.1 eV, is highest (1.13) at the upper end of that range. Unaveraged, it is under 0.002, as in a gap or a very light band, from about −1.33 to −0.88 eV.", "The remaining notes are on the crystal's structure and ground state.", "The crystal's relaxation began in space group I4/m with 10 atoms in the primitive cell, and didn't keep that symmetry."]}, "run_times": {"this_property": ["Our DFT code, r²SCAN+rVV10 single point with density of states, 4 runs (20 atoms, 108 k-points, 605-point k-mesh for the density of states, spin-polarised): 14 to 29 min each on 16 vCPUs (Intel Xeon), summing to 82 min.", "Of these, the runs added for the analysis of the shells (methods run: r²SCAN+rVV10) used 12 vCPU-hours.", "Of these, the runs added for the analysis of the Fermi level (methods run: r²SCAN+rVV10) used 10 vCPU-hours.", "A calculation may also rest on runs that weren't added for it."]}}